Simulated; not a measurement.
{"formula": "CuNi2(PO4)2", "space_group": "P2_1/c", "property": "magnetic ground state among collinear orders", "method": {"name": "r²SCAN+U (U = 2.4 eV on Ni)", "program": "dft", "known_error": "On oxides and halides with a U in our tests, it told rightly whether a magnet has a net moment or is an antiferromagnet in 158 of 184, missed measured ordered moments by 0.3 μB on average, and gave an order to 10 of 11 that really have none. Its competing phases and elements may have used one too. Put on one zero, their energies agreed within 0.13 meV per atom in nine of ten, but about one magnetic run in fifty ended in another state."}, "notes": ["The moments are spins alone, and a site's is that within a sphere whose radius is about 0.4 of its atom's shortest bond.", "A label such as O1 counts that element's sites, in the structure's order."], "caution": "Some of these results are doubtful; see the notes after them.", "values": {"magnetic_order": "ferrimagnetic", "kind_of_order_is_decided_in_this_method": true, "net_moment_μB_per_formula_unit": 3.0, "magnetisation_T": 0.25, "site_moments_μB": {"Cu": -0.7, "Ni": 1.71, "O1": 0.06, "O2": 0.04}, "list_of_orders": [{"order": "the ground state's order (spins opposed in none of the Ni–Ni pairs at 3.05 Å, all of the Cu–Ni pairs at 3.38 Å, all at 3.53 Å and all at 3.67 Å)", "energy_meV_per_magnetic_atom": -19.8}, {"order": "spins opposed in none of the Ni–Ni pairs at 3.05 Å, all of the Cu–Ni pairs at 3.38 Å, none at 3.53 Å and all at 3.67 Å", "energy_meV_per_magnetic_atom": -17.4}, {"order": "spins opposed in none of the Ni–Ni pairs at 3.05 Å, all of the Cu–Ni pairs at 3.38 Å, none at 3.53 Å and none at 3.67 Å", "energy_meV_per_magnetic_atom": -15.8}, {"order": "spins opposed in all of the Ni–Ni pairs at 3.05 Å, half of the Cu–Ni pairs at 3.38 Å, half at 3.53 Å and half at 3.67 Å", "energy_meV_per_magnetic_atom": -12.3}, {"order": "parallel spins", "energy_meV_per_magnetic_atom": 0}]}, "structure": {"cell": {"a": 4.67, "b": 9.453, "c": 7.89, "beta": 125.63}, "sites": [["Cu", "2a", 0, 0, 0], ["Ni", "4e", 0.1763, 0.1247, 0.649], ["P", "4e", 0.3414, 0.6776, 0.3503], ["O", "4e", 0.0826, 0.584, 0.1598], ["O", "4e", 0.2195, 0.6699, 0.8258], ["O", "4e", 0.2963, 0.1748, 0.1163], ["O", "4e", 0.3874, 0.6121, 0.5458]], "relaxed_in": "r²SCAN+U (U = 2.4 eV on Ni)", "starting_structure": "a calculated one from the Materials Project"}, "ground_state": {"method": "r²SCAN+U", "program": "dft", "energy_above_hull_meV_per_atom": 0}, "notes_on_the_results": {"notes": ["By their coarse meshes of k-points, the list's energies can be several meV off.", "Spins are parallel out to 3.05 Å, and opposed in all of the Cu–Ni pairs at 3.38 Å and in all at 3.52 Å.", "This is the lowest state found from 21 collinear starts. The list's distances and energies, per Cu or Ni atom, are from rougher runs with fewer k-points, on the structure relaxed from parallel spins. With the two compared states relaxed and with the full k-points, this state lies 20 meV per Cu or Ni atom below parallel spins. The list leaves out further states, from −14.4 up.", "The crystal has moments on Cu, which has no U, and in our tests on such compounds the gap in r²SCAN+U was typically a third of HSE06's."]}}